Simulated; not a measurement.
{"formula": "Pb4Zr3TiO12", "space_group": "Pm", "property": "effective masses", "method": {"name": "r²SCAN without spin–orbit coupling or phonons, as the bare bands' conductivity masses, averaged over each edge's carriers at 300 K", "program": "The DFT code and BoltzTraP2 26.3.1", "known_error": "Without spin–orbit coupling, masses in compounds of Tl, Pb, Bi, Po or At can be far off, and in our tests on two lead chalcogenides were about four times the measured ones or more."}, "notes": ["A carrier's mass is the harmonic mean over directions.", "The distance to the next band is the least at one k-point, among the states within 0.1 eV of the edge.", "Spin–orbit coupling on its heavy atoms can change the masses markedly.", "The calculated cell is nearly 4 copies of a smaller one. That folds the bands, so the next band can be the same one, brought from another wavevector.", "The remaining notes are on the crystal's structure and ground state.", "In a wide-gap oxide of Ti, V, Nb, Ta, Mo or W, the gap in r²SCAN is typically 0 to 15% below the measured edge of absorption, by our tests.", "With spin–orbit coupling a gap in r²SCAN is usually too narrow, so it needn't be nearer the real one than the gap without."], "values": {"electron_mass_mₑ": 2.1, "electron_masses_by_direction_mₑ": {"along c": 0.86, "along b": 4.8, "along a": 16}, "electron_density_of_states_mass_mₑ": 4.3, "effective_density_of_conduction_states_at_300_K_per_cm3": 2.3e+20, "distance_to_the_next_conduction_band_eV": 0.07, "hole_mass_mₑ": 0.81, "hole_masses_by_direction_mₑ": {"along b": 0.62, "at 4° from the normal to the ab plane": 0.69, "at 4° from a": 1.5}, "hole_density_of_states_mass_mₑ": 1.3, "effective_density_of_valence_states_at_300_K_per_cm3": 3.8e+19, "distance_to_the_next_valence_band_eV": 0.0}, "structure": {"cell": {"a": 4.212, "b": 11.591, "c": 5.823, "beta": 91.01}, "sites": [["Pb", "1a", 0, 0, 0], ["Pb", "1b", -0.0028, 0.5, -0.0048], ["Pb", "2c", 0.9923, 0.2619, 0.4875], ["Zr", "1a", 0.5539, 0, 0.4537], ["Zr", "2c", 0.552, 0.2543, 0.9497], ["Ti", "1b", 0.532, 0.5, 0.451], ["O", "1a", 0.0767, 0, 0.4091], ["O", "1b", 0.1089, 0.5, 0.4264], ["O", "2c", 0.0753, 0.2604, 0.916], ["O", "2c", 0.6038, 0.1205, 0.1707], ["O", "2c", 0.6057, 0.3793, 0.6688], ["O", "2c", 0.6053, 0.1352, 0.6739], ["O", "2c", 0.6121, 0.3836, 0.1927]], "relaxed_in": "r²SCAN", "starting_structure": "a calculated one from the Materials Project"}, "ground_state": {"method": "r²SCAN", "program": "dft", "energy_above_hull_meV_per_atom": 31, "magnetic_order": "none"}, "run_times": {"this_property": ["r²SCAN single point with band energies, 6 runs (20 atoms, 40 k-points): from 15 s (bands at 62 k-points) to 44 s (bands at 320 k-points) on 16 vCPUs (AMD EPYC), summing to 3.1 min.", "r²SCAN single point with band energies (20 atoms, 40 k-points, bands at 1 k-point): 23 s on 4 vCPUs (Intel Xeon).", "BoltzTraP2, band interpolation and Boltzmann transport (20 atoms, 7 bands, 759 irreducible k-points): 24 s on 4 vCPUs (Intel Xeon).", "Together these used 53 vCPU-minutes."]}}